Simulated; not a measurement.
{"formula": "Sr6ZnNb2O12", "space_group": "C2/m", "property": "orbital make-up of the electronic states", "method": {"name": "r²SCAN, with Löwdin's projections of the states", "program": "our DFT code", "known_error": "In our tests on 61 crystals, our DFT code and VASP agreed within 0.05 eV on a centre and 1 point on a share nine times in ten, but another choice of orbitals often changes a share by 10 to 60% of itself, and typically moves a centre by 0.1 eV, or by 0.3 for an early metal's d and 0.7 for a metal's p."}, "notes": ["Our DFT code projects the states on free atoms' orbitals, made orthogonal by Löwdin's method, and our own script averages over energy, so counts and shares are approximate.", "A shell's centre is the mean energy of the middle 80% of its filled states, over all its element's atoms, and its marks are the means around their 10% and 90% points. Its count includes its share of the bonds, so a formally empty shell has one too.", "What a shell has below the lowest energy that is counted, as in the 2s bands of N, O and F, is left out, so its count can be short.", "In our tests against measurement (in arXiv:1505.05245 and arXiv:2007.11150), r²SCAN put the d states of Zn and Cd 1.6 to 3.2 eV too high.", "Energies are from the valence-band top, and states are counted down to −12 eV, or −17 for Zn 3d. A shell may have gaps between its marks, so its centre is a mean and needn't be a level. Weight in a distant band can pull a mark far out, and the centre too.", "The shares of the highest filled and the lowest empty state are means over any states that are degenerate with them. Those within 0.3 eV can differ, since a flatter band nearby can outweigh that state.", "The rest of the states lies in shells that aren't named, such as most elements' outer s, or in no orbital, as between the atoms. Most metals' empty p shells aren't projected on, so their neighbours' counts and shares take in part of that weight.", "The empty d shell of Sr is projected on for the shares, and not for the counts.", "The d shell of Sr is wide enough to take in part of the neighbours' states, so its weight in the filled states can be too high.", "The remaining notes are on the crystal's structure and ground state.", "The gap in r²SCAN is typically 20 to 30% too narrow, by our tests."], "values": {"filled_shells": {"Zn 3d": {"electrons_per_atom": 9.9, "centre_eV": -4.29, "lower_mark_eV": -5.4, "upper_mark_eV": -1.8}, "Nb 4d": {"electrons_per_atom": 2.6, "centre_eV": -4.39, "lower_mark_eV": -5.7, "upper_mark_eV": -3.1}, "O 2p": {"electrons_per_atom": 5.2, "centre_eV": -2.46, "lower_mark_eV": -4.8, "upper_mark_eV": -0.9}}, "shares_within_0.3_eV_of_the_valence_band_top_percent": {"O 2p": 74, "Zn 3d": 15, "Sr 4d": 4, "Nb 4d": 1, "the rest": 6}, "shares_within_0.3_eV_of_the_conduction_band_bottom_percent": {"Nb 4d": 72, "O 2p": 18, "Sr 4d": 6, "the rest": 4}, "shares_of_the_highest_filled_state_percent": {"O 2p": 78, "Zn 3d": 15, "Sr 4d": 3, "the rest": 5}, "shares_of_the_lowest_empty_state_percent": {"Nb 4d": 73, "O 2p": 16, "Sr 4d": 7, "Zn 3d": 1, "the rest": 4}}, "structure": {"cell": {"a": 16.893, "b": 5.642, "c": 6.949, "beta": 113.91}, "sites": [["Sr", "4i", 0.1093, 0, 0.7089], ["Sr", "4i", 0.2039, 0, 0.2942], ["Sr", "4i", 0.4505, 0, 0.7092], ["Zn", "2a", 0, 0, 0], ["Nb", "4i", 0.3358, 0, 0.0017], ["O", "4e", 0.25, 0.25, 0], ["O", "4i", 0.0574, 0, 0.3376], ["O", "4i", 0.2807, 0, 0.6826], ["O", "4i", 0.3864, 0, 0.317], ["O", "8j", 0.086, 0.2566, 0.0009]], "relaxed_in": "r²SCAN", "starting_structure": "a guess, made by putting other elements into another crystal's structure, and relaxing or resizing it with learned potentials"}, "ground_state": {"method": "r²SCAN", "program": "our DFT code", "energy_above_hull_meV_per_atom": 0, "magnetic_order": "none"}, "run_times": {"this_property": ["Our DFT code, r²SCAN single point with density of states, 2 runs (21 atoms, 100 k-points, 1,089-point k-mesh for the density of states): 62 to 63 s each on 16 vCPUs (AMD EPYC).", "Of these, the runs added for the analysis of the shells (methods run: r²SCAN) used 17 vCPU-minutes.", "Of these, the runs added for the analysis of the band edges (methods run: r²SCAN) used 17 vCPU-minutes.", "A calculation may also rest on runs that weren't added for it."]}}